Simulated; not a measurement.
{"formula": "TiFe4Sn", "space_group": "F-43m", "property": "magnetic moments under pressure", "method": {"name": "r²SCAN, from cells of slightly less and more volume with the shape and atoms relaxed, at 0 K", "program": "dft", "known_error": "In our tests of r²SCAN on three strongly magnetic metals, the net moment's fall with pressure was within 12% of the measured one in two of them, but three times too small in YFe₂, and in 29 crystals whose d ln m/d ln V was 1 or more, another meta-GGA found no magnetic order in half, and typically differed by a factor of two in the rest."}, "notes": ["The values leave out spin–orbit coupling.", "The remaining notes are on the crystal's structure and ground state.", "r²SCAN puts the magnetic metals Cr, Fe and Co too low in energy beside many of their compounds, so one that has been made can seem unstable, most of all where that element is among its competing phases.", "r²SCAN can give a metal moments that are too large, or that the real one lacks, and can choose the wrong order."], "structure": {"cell": {"a": 6.923}, "sites": [["Ti", "4a", 0, 0, 0], ["Fe", "16e", 0.6251, 0.6251, 0.6251], ["Sn", "4c", 0.25, 0.25, 0.25]], "relaxed_in": "r²SCAN", "starting_structure": "a calculated one from the Alexandria database"}, "values": {"log_moment_slope_with_log_volume": 1.03, "hydrostatic_bulk_modulus_GPa": 137}, "ground_state": {"method": "r²SCAN", "program": "dft", "energy_above_hull_meV_per_atom": 6, "magnetic_order": "ferrimagnetic"}, "notes_on_the_results": {"notes": ["With 2% less and more volume (steps of 0.02 in ln V), and the shape and atoms relaxed, in the same magnetic order, the pressure changes by +2.92 and −2.55 GPa, which is a bulk modulus of 137 GPa.", "The integral of the spin density's size, which is 2.09 μB per atom, changes by −2.03% when squeezed and by +2.10% when stretched, so d ln m/d ln V is 1.03. The net moment changes by −0.085 and +0.113 μB per formula unit."]}, "run_times": {"this_property": ["r²SCAN relaxation in a fixed cell, 3 runs (6 atoms, 10×10×10 k-mesh, spin-polarised): from 7 s (1 step) to 12 s (3 steps) on 16 vCPUs (Intel Xeon), summing to 29 s."]}}